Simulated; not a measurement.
{"formula": "Ta5Mo4Zn", "space_group": "P4/mmm", "property": "orbital make-up of the electronic states", "method": {"name": "r²SCAN, with Löwdin's projections of the states", "program": "our DFT code", "known_error": "In our tests on 61 crystals, our DFT code and VASP agreed within 0.05 eV on a centre and 1 point on a share nine times in ten, but another choice of orbitals often changes a share by 10 to 60% of itself, and typically moves a centre by 0.1 eV, or by 0.3 for an early metal's d and 0.7 for a metal's p."}, "notes": ["Our DFT code projects the states on free atoms' orbitals, made orthogonal by Löwdin's method, and our own script averages over energy, so counts and shares are approximate.", "A shell's centre is the mean energy of the middle 80% of its filled states, over all its element's atoms, and its marks are the means around their 10% and 90% points. Its count includes its share of the bonds, so a formally empty shell has one too.", "In our tests against measurement (in arXiv:1505.05245 and arXiv:2007.11150), r²SCAN put the d states of Zn and Cd 1.6 to 3.2 eV too high.", "Energies are from the Fermi level, and states are counted down to −17 eV. A shell may have gaps between its marks, so its centre is a mean and needn't be a level. Weight in a distant band can pull a mark far out, and the centre too.", "Densities of states are of both spins, and are converged to about 5%, except beside narrow peaks and in dips. Those at the Fermi level are averaged over about 0.1 eV, so beside a steep edge they take in its tail.", "The rest of the states lies in shells that aren't named, such as most elements' outer s, or in no orbital, as between the atoms. Most metals' empty p shells aren't projected on, so their neighbours' counts and shares take in part of that weight.", "These states are calculated without spin–orbit coupling, which would split Ta 5d."], "structure": {"cell": {"a": 3.245, "c": 15.674}, "sites": [["Ta", "1a", 0, 0, 0], ["Ta", "2g", 0, 0, 0.2038], ["Ta", "2g", 0, 0, 0.4022], ["Mo", "2h", 0.5, 0.5, 0.1018], ["Mo", "2h", 0.5, 0.5, 0.3069], ["Zn", "1d", 0.5, 0.5, 0.5]], "relaxed_in": "r²SCAN", "starting_structure": "a calculated one from the Alexandria database"}, "values": {"filled_shells": {"Ta 5d": {"electrons_per_atom": 4.0, "centre_eV": -2.1, "lower_mark_eV": -4.2, "upper_mark_eV": -0.5}, "Mo 4d": {"electrons_per_atom": 5.3, "centre_eV": -2.03, "lower_mark_eV": -3.9, "upper_mark_eV": -0.5}, "Zn 3d": {"electrons_per_atom": 9.9, "centre_eV": -7.29, "lower_mark_eV": -7.5, "upper_mark_eV": -7.0}}, "states_at_the_fermi_level_per_eV_per_atom": 0.61, "mean_states_per_eV_per_atom_in_ranges_from_the_fermi_level": {"−1.5 to 0 eV": 1.15, "−0.3 to 0 eV": 0.82, "0 to 0.3 eV": 0.47, "0 to 1.5 eV": 0.42}, "shares_at_the_fermi_level_percent": {"Mo 4d": 42, "Ta 5d": 39, "the rest": 19}, "states_at_the_fermi_level_per_eV_per_atom_of_its_element": {"Ta 5d": 0.48, "Mo 4d": 0.64, "Zn 3d": 0.022}}, "ground_state": {"method": "r²SCAN", "program": "our DFT code", "energy_above_hull_meV_per_atom": 33, "magnetic_order": "none"}, "notes_on_the_results": {"notes": ["Within 1.5 eV of the Fermi level the density of states, per eV and atom and averaged over about 0.1 eV, is highest (1.37) at −0.80 eV. It stays above half of that from −2.43 to −0.08 eV, which reaches beyond those 1.5 eV. Within 1.5 eV of the Fermi level it is lowest (0.32) at +1.30 eV."]}, "run_times": {"this_property": ["Our DFT code, r²SCAN single point with density of states (10 atoms, 363 k-points, 2,000-point k-mesh for the density of states): 18 s on 16 vCPUs (AMD EPYC)."]}}